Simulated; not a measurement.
{"formula": "TiCrMn", "space_group": "Imma", "property": "Bader charges", "method": {"name": "r²SCAN, with Bader's analysis of the density", "program": "our DFT code", "known_error": "In our tests on over 100 crystals, our DFT code's and VASP's mean charges of an element differed by 0.01 e in the median, and by about 0.3 e at most, in perchlorates, where our DFT code's match a calculation with all the electrons."}, "notes": ["A Bader charge is not an oxidation state: in a salt it's usually smaller, and in an alloy it also counts how the atoms share the space.", "Our own script averages the atoms' charges, and gives any maximum of the density on a bond between two like atoms of a non-metal or metalloid to those atoms.", "Electrons between the atoms, as in an electride, count as an atom's unless the density has a maximum there.", "The remaining notes are on the crystal's structure and ground state.", "r²SCAN puts the magnetic metals Cr, Fe and Co too low in energy beside many of their compounds, so one that has been made can seem unstable, most of all where that element is among its competing phases.", "r²SCAN can give a metal moments that are too large, or that the real one lacks, and can choose the wrong order."], "values": {"mean_charges_e": {"Ti": 1.28, "Cr": -0.46, "Mn": -0.81}, "mean_basin_volumes_Å3": {"Ti": 10.6, "Cr": 14.2, "Mn": 15.2}}, "structure": {"cell": {"a": 4.718, "b": 4.998, "c": 6.788}, "sites": [["Ti", "4e", 0, 0.25, 0.6243], ["Cr", "4c", 0.25, 0.25, 0.25], ["Mn", "4a", 0, 0, 0]], "relaxed_in": "r²SCAN", "starting_structure": "a calculated one from the Alexandria database"}, "ground_state": {"method": "r²SCAN", "program": "our DFT code", "energy_above_hull_meV_per_atom": 68, "magnetic_order": "ferrimagnetic"}, "run_times": {"this_property": ["Our DFT code, r²SCAN single point with Bader charges (6 atoms, 1,152 k-points, spin-polarised): 1.7 min on 4 vCPUs (AMD EPYC)."]}}